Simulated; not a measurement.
{"formula": "SrMoON2", "space_group": "P2_1/c", "property": "refractive index and optical absorption", "method": {"name": "r²SCAN by independent particles, moved to HSE06's gap, without excitons, local fields, phonons or spin–orbit coupling", "program": "dft", "known_error": "In our tests on 54 crystals with direct gaps over 1.2 eV, it missed the refractive index measured below the gap by 3% on average, while Abbe numbers were about a quarter too high, and absorption near the edge was often only half the measured."}, "notes": ["The onsets share the error of HSE06's gap. In our tests on 150 semiconductors to which it gave 1 to 4 eV, HSE06 missed the measured gap by 0.3 eV on average, and was up to about 1 eV too narrow in ionic ones."], "caution": "Some of these results are doubtful; see the notes after them.", "values": {"refractive_index_at_long_wavelengths": 2.81, "electronic_permittivity": 7.89, "refractive_index_at_589_nm": 3.14, "refractive_index_at_589_nm_by_polarisation": {"at 18° from a": 3.07, "at 63° from c": 3.16, "along b": 3.19}, "birefringence_at_long_wavelengths": 0.123, "birefringence_at_589_nm": 0.125, "abbe_number": null, "onset_of_direct_absorption_at_1_per_μm_eV": 1.77, "onset_above_band_gap_eV": 0.28, "onset_of_direct_absorption_at_10_per_μm_eV": 2.85, "direct_absorption_at_589_nm_per_μm": 3.7, "efficiency_of_an_ideal_solar_cell_0.5_μm_thick_by_direct_absorption_percent": 25.3}, "structure": {"cell": {"a": 8.027, "b": 8.225, "c": 11.302, "beta": 135.06}, "sites": [["Sr", "4e", -0.0045, 0.23, 0.5002], ["Sr", "4e", 0.4758, 0.2451, 0.9953], ["Mo", "4e", 0.0373, 0.5263, 0.2803], ["Mo", "4e", 0.4833, 0.0208, 0.2622], ["O", "4e", 0.2467, 0.0255, 0.755], ["O", "4e", 0.2405, 0.0367, 0.5076], ["N", "4e", 0.0369, 0.7418, 0.2734], ["N", "4e", 0.2647, 0.004, 0.2671], ["N", "4e", 0.2413, 0.0123, 0.002], ["N", "4e", 0.4702, 0.7334, 0.2274]], "relaxed_in": "r²SCAN", "starting_structure": "a calculated one from the Open Quantum Materials Database"}, "ground_state": {"method": "r²SCAN", "program": "dft", "energy_above_hull_meV_per_atom": 6, "magnetic_order": "none"}, "notes_on_the_results": {"notes": ["Every transition is moved up by 0.65 eV, which makes the least direct gap 1.49 eV, as in HSE06. That is also its band gap.", "The transition across r²SCAN's least direct gap, at Γ, is weak: its Kane energy 2|p|²/m is 0.13 eV, as a mean over polarisations. The first transition at that point whose mean Kane energy is 1 eV or more lies 1.34 eV higher.", "Some polarisation reaches 1 per μm at 1.52 eV, and at 2.10 eV all of them do, a spread of 0.59 eV. The first polarisation lies at 63° from a and the last along b, 90° apart.", "Up to 8 eV, the mean ε₂, smoothed by 0.1 eV, has a peak of 10 at 4.6 eV.", "Light of 589 nm lies above the direct gap, so the index there is the real part of a complex one, which we haven't tested and which can change fast with the wavelength. The mean index rises by 0.0646 from 656 to 486 nm, for an Abbe number of 33.2, which doesn't count, since the crystal absorbs at or near those wavelengths.", "Sunlight (AM1.5G) offers 29.5 mA/cm² above the band gap of 1.49 eV, of which a film 500 nm thick on a mirror, with no reflection at its front, absorbs 23.3. With only the radiative loss of a perfect absorber with that gap, a film's efficiency would be 25.3%.", "The remaining notes are on the crystal's structure and ground state.", "At its size, the gap in r²SCAN is typically 20 to 40% too narrow, by our tests, and can be under half the real one."]}, "run_times": {"this_property": ["HSE06 single point with band energies (40 atoms, 36 k-points, bands at 2 k-points): 91 s on 32 vCPUs (Intel Xeon).", "r²SCAN single point with independent-particle optics (40 atoms, 72 k-points, 36-point k-mesh for the optics, 355 bands, k·p interpolation between the k-points): 1.9 min on 16 vCPUs (Intel Xeon).", "r²SCAN single point with independent-particle optics (40 atoms, 72 k-points, 1 k-point for the optics, 131 empty bands): 57 s on 16 vCPUs (Intel Xeon).", "Together these used 93 vCPU-minutes."]}}